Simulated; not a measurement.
{"formula": "Rb3Ce2PaS6", "space_group": "C2/m", "property": "plasma frequency and Fermi velocity", "method": {"name": "r²SCAN+rVV10", "program": "The DFT code and BoltzTraP2 26.3.1", "known_error": "In our tests on 28 metals, its plasma frequencies missed the measured ones by 13% in the median and were mostly too high, most of all in the magnets Fe and FeSn, at 1.7 and 2.6 times the measured."}, "notes": ["BoltzTraP2 interpolated the bands from 1288 irreducible k-points. The sums over the Fermi surface are at 300 K, without spin–orbit coupling. The plasma frequency is Drude's, unscreened. All electrons are taken to have one mean free path λ, which isn't calculated. Correlations that make electrons heavier are left out.", "In reality an actinide's 5f bands are much changed by spin–orbit coupling and by correlation, which are left out, so these figures are only a rough guide wherever those bands reach the Fermi level.", "These are the figures of the magnetic order that is given, and can change much with that order.", "Where Ce's 4f states lie at the Fermi level, their correlation can make the real velocity and plasma frequency far lower.", "The remaining notes are on the crystal's structure and ground state.", "Few compounds of Pa have been made, so a missing competing phase is likelier than usual.", "r²SCAN leaves the 4f electron of trivalent Ce at the Fermi level, which can make an insulator a metal. A partly filled 4f shell has several states in r²SCAN, and a calculation can end in one that is up to 0.1 eV per atom above the lowest.", "A partly filled 5f shell has several states in r²SCAN, and a calculation can end in one that is up to 0.1 eV per atom above the lowest, with another gap and another ranking of the magnetic orders.", "r²SCAN puts the filled 5f levels of protactinium too high and the empty ones too low, which can close a gap, and then makes its magnetic order unreliable.", "r²SCAN+rVV10 can give a metal moments that are too large, or that the real one lacks, and can choose the wrong order."], "caution": "The crystal's structure or ground state is in some doubt; see the notes after the results.", "structure": {"cell": {"a": 7.265, "b": 12.576, "c": 7.997, "beta": 107.66}, "sites": [["Rb", "2a", 0, 0, 0], ["Rb", "4g", 0, 0.3309, 0], ["Ce", "4h", 0, 0.1674, 0.5], ["Pa", "2d", 0, 0.5, 0.5], ["S", "4i", 0.2433, 0, 0.6997], ["S", "8j", 0.2283, 0.3392, 0.7003]], "relaxed_in": "r²SCAN+rVV10", "starting_structure": "a calculated one from the Alexandria database"}, "values": {"plasma_frequency_eV": 0.81, "rms_fermi_velocity_1e5_m_per_s": 1.15, "resistivity_times_mean_free_path_1e-16_ohm_m2": 105, "lowest_plasma_frequency_eV": 0.7, "highest_plasma_frequency_eV": 0.91, "resistivity_times_mean_free_path_along_best_axis_1e-16_ohm_m2": 84.1, "resistivity_times_mean_free_path_along_worst_axis_1e-16_ohm_m2": 134, "spin_polarisation_of_current_percent": 69}, "ground_state": {"method": "r²SCAN+rVV10", "program": "dft", "energy_above_hull_meV_per_atom": 28, "magnetic_order": "ferromagnetic", "kind_of_order_is_decided_in_this_method": false}, "notes_on_the_results": {"notes": ["The plasma frequency is 0.91 eV at 17° from [101], 0.82 at 11° from [10−1] and 0.70 along b, with a root mean square of 0.81.", "The resistivity times λ is 84.1 × 10⁻¹⁶ Ω m² at 4° from the normal to the bc plane, 107 at 4° from c and 134 along b, with a harmonic mean of 105.", "The mean plasma frequency is 0.74 eV for the majority spin and 0.32 eV for the minority spin, which add in squares. In these sums the two spins have 0.51 and 0.04 states per eV and atom, with root-mean-square velocities of 1.10 and 1.75 × 10⁵ m/s. With one relaxation time, the current's spin polarisation is 69%, in favour of the majority spin.", "The remaining notes are on the crystal's structure and ground state.", "The ground state's moments on protactinium are the spins alone, without the orbital moments that spin–orbit coupling brings. The real moments on protactinium, and their order, may be quite different, or they may vanish.", "The magnetic order is undecided, since the states that were compared may fill their orbitals differently."]}, "run_times": {"this_property": ["r²SCAN+rVV10 single point with band energies, 8 runs (12 atoms, 294 k-points, spin-polarised): from 4.1 min (bands at 504 k-points) to 19 min (bands at 644 k-points) on 16 vCPUs, summing to 1.8 h.", "BoltzTraP2, band interpolation and Boltzmann transport, 4 runs (12 atoms, 14 bands): from 3 s (72 irreducible k-points) to 16 s (1,288 irreducible k-points) on 4 vCPUs (Intel Xeon), summing to 28 s.", "Together these used 28 vCPU-hours."]}}